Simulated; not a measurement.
{"formula": "C24H12I4N2", "space_group": "P-1", "property": "spin–orbit splittings at the band edges", "method": {"name": "r²SCAN with spin–orbit coupling", "program": "dft", "known_error": "In our tests on 11 semiconductors with no atom heavier than tellurium, r²SCAN's split-off energies were typically 5% under the measured ones (in Carrier and Wei, arXiv:cond-mat/0403409), while its gaps are usually too narrow, and its spin splittings have had only one test against measurement (Sakano et al., arXiv:1205.3005)."}, "notes": ["The bands, and so the gap, were made self-consistent with spin–orbit coupling, with no atom moved.", "The crystal has an inversion, which with time reversal keeps every level twofold, so no band's spins are split.", "Coordinates of k are in the reciprocal axes of the conventional cell."], "caution": "The crystal's structure or ground state is in some doubt; see the notes after the results.", "values": {"r²SCAN_gap_without_the_coupling_eV": 1.36, "r²SCAN_gap_with_the_coupling_eV": 1.28, "valence_top_at": "zone-boundary point k = (0, 0, 0.5)", "conduction_bottom_at": "zone-boundary point k = (0, 0, 0.5)", "valence_spin_splitting_meV": 0, "valence_spin_splitting_coefficient_α_eV_Å": 0, "conduction_spin_splitting_meV": 0, "conduction_spin_splitting_coefficient_α_eV_Å": 0}, "structure": {"cell": {"a": 4.135, "b": 7.189, "c": 18.991, "alpha": 96.06, "beta": 94.59, "gamma": 99.16}, "sites": [["C", "2i", 0.0059, 0.3015, 0.2878], ["C", "2i", 0.0137, 0.4429, 0.4704], ["C", "2i", 0.0429, 0.341, 0.4163], ["C", "2i", 0.0872, 0.2358, 0.3521], ["C", "2i", 0.1925, 0.063, 0.2215], ["C", "2i", 0.2226, 0.0643, 0.3502], ["C", "2i", 0.2778, 0.9775, 0.2824], ["C", "2i", 0.3019, 0.9786, 0.4111], ["C", "2i", 0.4132, 0.8086, 0.277], ["C", "2i", 0.418, 0.4616, 0.9688], ["C", "2i", 0.4333, 0.8143, 0.4045], ["C", "2i", 0.4899, 0.7291, 0.3374], ["H", "2i", 0.1008, 0.5703, 0.7129], ["H", "2i", 0.2384, 0.0002, 0.1695], ["H", "2i", 0.254, 0.0421, 0.4627], ["H", "2i", 0.4532, 0.744, 0.2248], ["H", "2i", 0.4065, 0.4003, 0.6657], ["H", "2i", 0.4924, 0.7471, 0.4512], ["N", "2i", 0.0563, 0.217, 0.2241], ["I", "2i", 0.2158, 0.6116, 0.8906], ["I", "2i", 0.3353, 0.1673, 0.9397]], "relaxed_in": "r²SCAN+rVV10", "starting_structure": "a measured one from the Crystallography Open Database"}, "ground_state": {"method": "r²SCAN+rVV10", "program": "dft", "energy_above_hull_meV_per_atom": 388, "magnetic_order": "none"}, "notes_on_the_results": {"notes": ["Without the coupling, neither edge is a threefold level that lies clear of the other bands, so no split-off energy is given.", "The remaining notes are on the crystal's structure and ground state.", "Its volume ends 6% smaller than in the measured structure from which it began. The calculation leaves out thermal and zero-point expansion.", "In our tests on crystals of molecules, so narrow a gap in r²SCAN+rVV10 was typically 25 to 40% narrower than HSE06's, which may itself be too narrow."]}, "run_times": {"this_property": ["r²SCAN single point, 2 runs (42 atoms): 9 s (18 k-points) and 54 s (80 k-points) on 16 vCPUs (Intel Xeon).", "r²SCAN single point with band energies, 2 runs (42 atoms, 18 k-points): 18 s (bands at 25 k-points) and 41 s (bands at 80 k-points) on 16 vCPUs (Intel Xeon).", "r²SCAN+SOC single point with band energies (42 atoms, 18 k-points, with a search for the band edges over many further k-points): 39 s on 16 vCPUs (Intel Xeon).", "Together these used 43 vCPU-minutes."]}}